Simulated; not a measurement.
{"formula": "Sr3Mg2As4", "space_group": "C2/m", "property": "plasma frequency and Fermi velocity", "method": {"name": "r²SCAN+rVV10", "program": "The DFT code and BoltzTraP2 26.3.1", "known_error": "In our tests on 28 metals, its plasma frequencies missed the measured ones by 13% in the median and were mostly too high, most of all in the magnets Fe and FeSn, at 1.7 and 2.6 times the measured."}, "notes": ["BoltzTraP2 interpolated the bands from 16242 irreducible k-points. The sums over the Fermi surface are at 300 K, without spin–orbit coupling. The plasma frequency is Drude's, unscreened. All electrons are taken to have one mean free path λ, which isn't calculated. Correlations that make electrons heavier are left out."], "caution": "Some of these results are doubtful; see the notes after them.", "values": {"plasma_frequency_eV": 0.84, "rms_fermi_velocity_1e5_m_per_s": 2.89, "resistivity_times_mean_free_path_1e-16_ohm_m2": 216, "lowest_plasma_frequency_eV": 0.3, "highest_plasma_frequency_eV": 1.09, "resistivity_times_mean_free_path_along_best_axis_1e-16_ohm_m2": 133, "resistivity_times_mean_free_path_along_worst_axis_1e-16_ohm_m2": null}, "structure": {"cell": {"a": 16.299, "b": 4.422, "c": 7.064, "beta": 111.91}, "sites": [["Sr", "2a", 0, 0, 0], ["Sr", "4i", 0.1398, 0, 0.5617], ["Mg", "4i", 0.3246, 0, 0.021], ["As", "4i", 0.2084, 0, 0.2003], ["As", "4i", 0.4916, 0, 0.3165]], "relaxed_in": "r²SCAN+rVV10", "starting_structure": "a calculated one from the Alexandria database"}, "ground_state": {"method": "r²SCAN+rVV10", "program": "dft", "energy_above_hull_meV_per_atom": 41, "magnetic_order": "none"}, "notes_on_the_results": {"notes": ["The plasma frequency is 1.09 eV at 2° from c, 0.93 along b and 0.30 at 2° from the normal to the bc plane, with a root mean square of 0.84. On their own k-mesh, these sums have 0.086 states per eV and atom at the Fermi level.", "The resistivity times λ is 133 × 10⁻¹⁶ Ω m² at 2° from c, 180 along b and 1200 at 2° from the normal to the bc plane, with a harmonic mean of 216. A product of over 999 isn't given as a value, since it is only rough, and the k-mesh's noise can make it far too low.", "In this method it has few carriers, whose number rests on a slight overlap of the bands, so these figures are only rough.", "The remaining notes are on the crystal's structure and ground state.", "The ground state's bands, in r²SCAN+rVV10, touch or overlap only slightly, and that functional can close a real gap."]}, "run_times": {"this_property": ["r²SCAN+rVV10 single point with band energies, 17 runs (9 atoms, 200 k-points): from 10 s (bands at 112 k-points) to 66 s (bands at 2,707 k-points) on 16 vCPUs (AMD EPYC), summing to 9.8 min.", "BoltzTraP2, band interpolation and Boltzmann transport, 4 runs (9 atoms, 3 bands): from 2 s (112 irreducible k-points) to 18 s (2,119 irreducible k-points) on 4 vCPUs (AMD EPYC), summing to 25 s.", "BoltzTraP2, band interpolation and Boltzmann transport, 2 runs (9 atoms, 3 bands): 2.6 min (5,615 irreducible k-points) and 13 min (16,242 irreducible k-points) on 32 vCPUs.", "Together these used 11 vCPU-hours."]}}